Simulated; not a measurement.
{"formula": "C3H11N6O3PS2", "space_group": "P-1", "property": "Bader charges", "method": {"name": "r²SCAN+rVV10, with Bader's analysis of the density", "program": "our DFT code", "known_error": "In our tests on over 100 crystals, our DFT code's and VASP's mean charges of an element differed by 0.01 e in the median, and by about 0.3 e at most, in perchlorates, where our DFT code's match a calculation with all the electrons."}, "notes": ["Sites are numbered by element in the order of the structure's list, and are given only where an element's atoms differ by 0.05 e or more.", "A Bader charge is not an oxidation state: in a salt it's usually smaller, and in an alloy it also counts how the atoms share the space.", "Our own script averages the atoms' charges, and gives any maximum of the density on a bond between two like atoms of a non-metal or metalloid to those atoms.", "The remaining notes are on the crystal's structure and ground state.", "In a crystal of molecules, the gap in r²SCAN+rVV10 was typically 35 to 45% narrower than by G₀W₀ in our tests."], "structure": {"cell": {"a": 4.863, "b": 9.792, "c": 11.898, "alpha": 70.41, "beta": 86.43, "gamma": 79.7}, "sites": [["C", "2i", 0.0973, 0.2576, 0.0864], ["C", "2i", 0.1386, 0.588, 0.2251], ["C", "2i", 0.2612, 0.4887, 0.6461], ["H", "2i", 0.0589, 0.5831, 0.7662], ["H", "2i", 0.0878, 0.909, 0.9178], ["H", "2i", 0.1515, 0.1448, 0.9664], ["H", "2i", 0.3434, 0.7956, 0.7532], ["H", "2i", 0.2838, 0.7672, 0.2295], ["H", "2i", 0.3159, 0.4193, 0.072], ["H", "2i", 0.316, 0.1933, 0.2861], ["H", "2i", 0.4175, 0.9229, 0.6287], ["H", "2i", 0.3944, 0.3405, 0.9599], ["H", "2i", 0.4158, 0.3766, 0.5358], ["H", "2i", 0.477, 0.7431, 0.6401], ["P", "2i", 0.1549, 0.2145, 0.6776], ["O", "2i", -0.0219, 0.2652, 0.1825], ["O", "2i", 0.3234, 0.5548, 0.1586], ["O", "2i", 0.4055, 0.5859, 0.6037], ["N", "2i", 0.0696, 0.4961, 0.7346], ["N", "2i", 0.0348, 0.1644, 0.035], ["N", "2i", 0.1297, 0.7046, 0.2634], ["N", "2i", 0.2825, 0.372, 0.6072], ["N", "2i", 0.2896, 0.3423, 0.0357], ["N", "2i", 0.4857, 0.8172, 0.6836], ["S", "2i", 0.0551, 0.1313, 0.5609], ["S", "2i", 0.4057, 0.0811, 0.8112]], "relaxed_in": "r²SCAN+rVV10", "starting_structure": "a calculated one from the Materials Cloud three-dimensional crystals database, as copied in the data set Massive Atomic Diversity"}, "values": {"mean_charges_e": {"C": 2.02, "H": 0.49, "P": 2.71, "O": -1.27, "N": -1.4, "S": -0.99}, "charges_of_unlike_sites_e": {"H1": 0.54, "H2": 0.46, "H3": 0.46, "H4": 0.52, "H5": 0.48, "H6": 0.49, "H7": 0.49, "H8": 0.48, "H9": 0.48, "H10": 0.53, "H11": 0.51, "N1": -1.34, "N2": -1.31, "N3": -1.6, "N4": -1.62, "N5": -1.33, "N6": -1.19, "S1": -1.02, "S2": -0.97}, "mean_basin_volumes_Å3": {"C": 3.9, "H": 2.8, "P": 6.9, "O": 16.6, "N": 15.4, "S": 35.2}}, "ground_state": {"method": "r²SCAN+rVV10", "program": "our DFT code", "energy_above_hull_meV_per_atom": 54, "magnetic_order": "none"}, "run_times": {"this_property": ["Our DFT code, r²SCAN+rVV10 single point with Bader charges (52 atoms, 84 k-points): 32 s on 16 vCPUs (AMD EPYC)."]}}